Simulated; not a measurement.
{"formula": "Sc2Ni6C", "space_group": "Fm-3m", "property": "orbital make-up of the electronic states", "method": {"name": "r²SCAN, with Löwdin's projections of the states", "program": "our DFT code", "known_error": "In our tests on 61 crystals, our DFT code and VASP agreed within 0.05 eV on a centre and 1 point on a share nine times in ten, but another choice of orbitals often changes a share by 10 to 60% of itself, and typically moves a centre by 0.1 eV, or by 0.3 for an early metal's d and 0.7 for a metal's p."}, "notes": ["Our DFT code projects the states on free atoms' orbitals, made orthogonal by Löwdin's method, and our own script averages over energy, so counts and shares are approximate.", "A shell's centre is the mean energy of the middle 80% of its filled states, over all its element's atoms, and its marks are the means around their 10% and 90% points. Its count includes its share of the bonds, so a formally empty shell has one too.", "Energies are from the Fermi level, and states are counted down to −12 eV, or −17 for Sc 3d and C 2p. A shell may have gaps between its marks, so its centre is a mean and needn't be a level. Weight in a distant band can pull a mark far out, and the centre too.", "Densities of states are of both spins, and are converged to about 5%, except beside narrow peaks and in dips. Those at the Fermi level are averaged over about 0.1 eV, so beside a steep edge they take in its tail.", "The rest of the states lies in shells that aren't named, such as most elements' outer s, or in no orbital, as between the atoms. Most metals' empty p shells aren't projected on, so their neighbours' counts and shares take in part of that weight.", "The d shell of Sc is wide enough to take in part of the neighbours' states, so its weight in the filled states and at the Fermi level can be too high."], "values": {"filled_shells": {"Sc 3d": {"electrons_per_atom": 1.9, "centre_eV": -3.0, "lower_mark_eV": -5.1, "upper_mark_eV": -1.4}, "Ni 3d": {"electrons_per_atom": 8.8, "centre_eV": -2.37, "lower_mark_eV": -3.9, "upper_mark_eV": -1.1}, "C 2p": {"electrons_per_atom": 3.6, "centre_eV": -5.83, "lower_mark_eV": -7.1, "upper_mark_eV": -1.8}}, "states_at_the_fermi_level_per_eV_per_atom": null, "mean_states_per_eV_per_atom_in_ranges_from_the_fermi_level": {"−1.5 to 0 eV": 0.75, "−0.3 to 0 eV": 0.74, "0 to 0.3 eV": 0.27, "0 to 1.5 eV": 0.64}, "shares_at_the_fermi_level_percent": {"Ni 3d": 71, "C 2p": 10, "Sc 3d": 5, "the rest": 14}, "states_at_the_fermi_level_per_eV_per_atom_of_its_element": null}, "structure": {"cell": {"a": 7.491}, "sites": [["Sc", "8c", 0.25, 0.25, 0.25], ["Ni", "24e", 0.2555, 0, 0], ["C", "4a", 0, 0, 0]], "relaxed_in": "r²SCAN", "starting_structure": "a calculated one from the Alexandria database"}, "ground_state": {"method": "r²SCAN", "program": "our DFT code", "energy_above_hull_meV_per_atom": 7, "magnetic_order": "none"}, "notes_on_the_results": {"notes": ["No value is given for the states at the Fermi level, since the states vary too steeply with energy there for an average to describe them.", "Within 1.5 eV of the Fermi level the density of states, per eV and atom and averaged over about 0.1 eV, is highest (2.00) at the lower end of that range. Within 1.5 eV of the Fermi level it is lowest (0.036) at −0.40 eV."]}, "run_times": {"this_property": ["Our DFT code, r²SCAN single point with density of states (9 atoms, 8×8×8 k-mesh, 15×15×15 k-mesh for the density of states): 24 s on 4 vCPUs (AMD EPYC)."]}}